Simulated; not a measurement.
{"material": "monolayer SnS on Mo(100)", "family": "contacts to monolayer semiconductors", "design": {"channel": "SnS", "contact": "Mo", "face": "(100)"}, "system": "monolayer SnS on Mo(100)", "channel": "SnS", "contact": "Mo", "contact_structure": "bcc", "contact_face": "(100)", "method": "One unstrained sheet on a slab of the contact, relaxed in r²SCAN+rVV10 by our DFT code, with 0.1 eV of Gaussian smearing, from a structure that the learned potential PET-MAD had chosen and relaxed. The free sheet's HSE06 band edges, with spin–orbit shifts from r²SCAN in VASP, are placed by the electrostatic potential at the sheet's innermost atoms. The values are the cells' weighted mean.", "check_against_measurements": {"summary": "Against published spectra of 18 monolayers on clean conductors (such as those of Bruix et al.), hole barriers were 0.20 eV off (root mean square, and 0.64 at worst), and the change from one channel to another 0.13 eV off, while three monolayer transistors' electron barriers (Xing et al. and Liu et al.) were 0.16 to 0.63 eV under the calculated ones. The change from one contact to another is much less sure: in those spectra it was 0.23 eV off, no better than predicting no change (0.20), and in devices, mostly of thicker flakes that were calculated as one sheet, it was 0.34 eV off against 0.42, a gain that rests on one laboratory's series, with only 5 of 14 large calculated changes measured at half their size or more. One more measured contact gave no result, as its relaxation didn't settle. A later comparison, with one spectrum each of MoSSe, WSSe, PtTe₂, phosphorene, arsenene and PbI₂ (such as that of Sakano et al.), was worse: their hole barriers were 0.38 eV off (0.73 for phosphorene), and a change of channel 0.41 eV, against 0.73 for predicting none. Beyond those, only the dichalcogenides of Mo and W, PtSe₂, InSe and GaSe were compared. The other properties, the metallic compounds and most of the other contacts weren't.", "properties": {"electron barrier": {"bar": "missed, with an error of 0.23 eV in a change of contact in spectra, against 0.20 for predicting no change, though it met the bar in devices and, over all the spectra, for a change of channel", "least_change_taken_as_resolved": "0.45 eV"}, "hole barrier": {"bar": "missed, with an error of 0.23 eV in a change of contact in spectra, against 0.20 for predicting no change, though it met the bar in devices and, over all the spectra, for a change of channel", "least_change_taken_as_resolved": "0.45 eV"}}, "failed": {"a barrier's change between two contacts, against spectra": "an error in a change of 0.23 eV, against a bar of 0.40 and 0.20 for predicting no change, though it beat that against devices"}}, "limits": "This is an ideal, clean and static contact to an undoped sheet, unlike a metal that is evaporated straight onto one. The free sheet's edges are moved rigidly, which leaves out the contact's screening of the gap and the mixing of their states. Barriers read from transistors can be far lower. Only pure Fe, Co and Ni have spin, and no charge density wave is looked for, though a contact's free top layer can relax into one. The sheet can shift one thin slab's work function by up to about 0.3 eV.", "caution": "Some of these results are doubtful; see the notes after them.", "definitions": "The electron barrier is the sheet's conduction edge less the Fermi level, and the hole barrier the Fermi level less its valence edge. The spacing is between the two facing planes of atoms. The work of separation parts the two without letting either relax.", "free_sheet": {"structure": "puckered", "lattice_A": [3.959, 4.351], "ionisation_energy_eV": 5.134, "electron_affinity_eV": 2.996}, "values": {"electron_barrier_eV": 0.962, "hole_barrier_eV": 1.176, "work_function_of_slab_underside_eV": 3.906, "vacuum_level_change_on_adding_sheet_eV": 0.787, "rigid_work_of_separation_J_per_m2": 4.545, "spacing_between_outer_planes_A": 1.831}, "cells": [{"contact_thickness": "6 planes", "contact_strains": [0.0394, -0.0417], "area_A2": 137.8, "weight": 0.5, "values": {"electron_barrier_eV": 0.984, "hole_barrier_eV": 1.154, "work_function_of_slab_underside_eV": 3.868, "vacuum_level_change_on_adding_sheet_eV": 0.849, "rigid_work_of_separation_J_per_m2": 4.539, "spacing_between_outer_planes_A": 1.836}, "largest_force_eV_per_A": 0.039, "structure_from_learned_potential": {"cell_A": [[-7.919, 8.701, 0.0], [-11.878, -4.351, 0.0], [0.0, 0.0, 28.326]], "symbols": ["Sn", "Sn", "S", "S", "Sn", "Sn", "S", "S", "Sn", "Sn", "S", "S", "Sn", "Sn", "S", "S", "Sn", "Sn", "S", "S", "Sn", "Sn", "S", "S", "Sn", "Sn", "S", "S", "Sn", "Sn", "S", "S", "Mo", "Mo", "Mo", "Mo", "Mo", "Mo", "Mo", "Mo", "Mo", "Mo", "Mo", "Mo", "Mo", "Mo", "Mo", "Mo", "Mo", "Mo", "Mo", "Mo", "Mo", "Mo", "Mo", "Mo", "Mo", "Mo", "Mo", "Mo", "Mo", "Mo", "Mo", "Mo", "Mo", "Mo", "Mo", "Mo", "Mo", "Mo", "Mo", "Mo", "Mo", "Mo", "Mo", "Mo", "Mo", "Mo", "Mo", "Mo", "Mo", "Mo", "Mo", "Mo", "Mo", "Mo", "Mo", "Mo", "Mo", "Mo", "Mo", "Mo", "Mo", "Mo", "Mo", "Mo", "Mo", "Mo", "Mo", "Mo", "Mo", "Mo", "Mo", "Mo", "Mo", "Mo", "Mo", "Mo", "Mo", "Mo", "Mo", "Mo", "Mo", "Mo", "Mo", "Mo"], "positions_A": [[-29.904, 5.144, 16.85], [-27.818, 7.998, 18.812], [-29.759, 6.22, 19.117], [-27.987, 7.924, 16.242], [-24.333, 2.416, 16.563], [-24.243, 2.434, 21.326], [-26.74, 1.601, 21.047], [-24.689, 3.328, 18.938], [-24.921, 5.566, 16.468], [-24.022, 8.401, 19.231], [-25.858, 6.565, 19.078], [-24.033, 8.559, 16.611], [-21.183, 2.641, 16.607], [-20.263, 1.65, 20.516], [-23.003, 0.258, 21.126], [-21.391, 3.17, 18.988], [-21.669, 5.842, 16.494], [-20.221, 8.054, 19.426], [-22.087, 6.424, 18.889], [-20.508, 8.91, 16.778], [-18.03, 2.772, 16.478], [-15.991, 4.304, 19.461], [-17.993, 1.816, 18.827], [-15.153, 4.866, 16.769], [-18.401, 6.092, 16.525], [-15.313, 8.017, 19.456], [-18.29, 6.422, 18.968], [-15.598, 7.942, 16.665], [-14.637, 2.369, 16.83], [-11.734, 3.873, 18.828], [-13.936, 2.505, 19.267], [-11.699, 3.548, 15.742], [-16.604, 4.64, 14.821], [-13.622, 4.913, 14.816], [-10.578, 5.401, 14.702], [-7.583, 5.511, 14.715], [-16.213, 1.443, 14.762], [-12.936, 1.746, 14.755], [-9.85, 2.389, 14.694], [-6.812, 2.524, 14.643], [-3.67, 2.884, 14.73], [-12.354, -1.173, 14.774], [-9.217, -0.878, 14.795], [-6.283, -0.633, 14.741], [-3.154, -0.245, 14.723], [0.01, 0.026, 14.774], [-7.492, -2.357, 13.241], [-12.321, 6.671, 13.238], [-9.203, 7.036, 13.219], [-17.962, 2.937, 13.261], [-14.855, 3.214, 13.267], [-11.769, 3.562, 13.162], [-8.667, 3.928, 13.107], [-5.552, 4.174, 13.199], [-14.278, 0.138, 13.201], [-11.113, 0.46, 13.225], [-8.029, 0.813, 13.208], [-4.925, 1.082, 13.228], [-1.813, 1.418, 13.236], [-10.571, -2.646, 13.257], [-6.222, -0.622, 11.582], [-3.111, -0.311, 11.582], [-19.797, 4.351, 11.582], [-16.686, 4.661, 11.582], [-13.575, 4.972, 11.582], [-10.464, 5.283, 11.582], [-7.353, 5.594, 11.582], [-16.12, 1.554, 11.582], [-13.009, 1.865, 11.582], [-9.898, 2.175, 11.582], [-6.787, 2.486, 11.582], [-3.676, 2.797, 11.582], [-12.444, -1.243, 11.582], [-9.333, -0.932, 11.582], [-4.949, 1.088, 10.061], [-1.838, 1.398, 10.061], [-10.605, -2.642, 10.061], [-7.494, -2.331, 10.061], [-12.302, 6.681, 10.061], [-9.191, 6.992, 10.061], [-17.958, 2.952, 10.061], [-14.848, 3.263, 10.061], [-11.737, 3.574, 10.061], [-8.626, 3.884, 10.061], [-5.515, 4.195, 10.061], [-14.282, 0.155, 10.061], [-11.171, 0.466, 10.061], [-8.06, 0.777, 10.061], [-3.676, 2.797, 8.37], [-12.444, -1.243, 8.37], [-9.333, -0.932, 8.37], [-6.222, -0.622, 8.37], [-3.111, -0.311, 8.37], [0.0, 0.0, 8.37], [-16.686, 4.661, 8.37], [-13.575, 4.972, 8.37], [-10.464, 5.283, 8.37], [-7.353, 5.594, 8.37], [-16.12, 1.554, 8.37], [-13.009, 1.865, 8.37], [-9.898, 2.175, 8.37], [-6.787, 2.486, 8.37], [-14.282, 0.155, 7.0], [-11.171, 0.466, 7.0], [-8.06, 0.777, 7.0], [-4.949, 1.088, 7.0], [-1.838, 1.398, 7.0], [-10.605, -2.642, 7.0], [-7.494, -2.331, 7.0], [-12.302, 6.681, 7.0], [-9.191, 6.992, 7.0], [-17.958, 2.952, 7.0], [-14.848, 3.263, 7.0], [-11.737, 3.574, 7.0], [-8.626, 3.884, 7.0], [-5.515, 4.195, 7.0]]}, "structure_after_dft": {"cell_A": [[-7.919, 8.701, 0.0], [-11.878, -4.351, 0.0], [0.0, 0.0, 28.326]], "symbols": ["Sn", "Sn", "S", "S", "Sn", "Sn", "S", "S", "Sn", "Sn", "S", "S", "Sn", "Sn", "S", "S", "Sn", "Sn", "S", "S", "Sn", "Sn", "S", "S", "Sn", "Sn", "S", "S", "Sn", "Sn", "S", "S", "Mo", "Mo", "Mo", "Mo", "Mo", "Mo", "Mo", "Mo", "Mo", "Mo", "Mo", "Mo", "Mo", "Mo", "Mo", "Mo", "Mo", "Mo", "Mo", "Mo", "Mo", "Mo", "Mo", "Mo", "Mo", "Mo", "Mo", "Mo", "Mo", "Mo", "Mo", "Mo", "Mo", "Mo", "Mo", "Mo", "Mo", "Mo", "Mo", "Mo", "Mo", "Mo", "Mo", "Mo", "Mo", "Mo", "Mo", "Mo", "Mo", "Mo", "Mo", "Mo", "Mo", "Mo", "Mo", "Mo", "Mo", "Mo", "Mo", "Mo", "Mo", "Mo", "Mo", "Mo", "Mo", "Mo", "Mo", "Mo", "Mo", "Mo", "Mo", "Mo", "Mo", "Mo", "Mo", "Mo", "Mo", "Mo", "Mo", "Mo", "Mo", "Mo", "Mo", "Mo"], "positions_A": [[-29.822, 5.096, 16.827], [-27.522, 7.624, 18.764], [-29.42, 6.019, 19.134], [-27.922, 7.848, 16.23], [-24.353, 2.408, 16.431], [-24.188, 2.324, 21.402], [-26.701, 1.681, 21.563], [-25.083, 2.13, 18.809], [-24.965, 5.583, 16.359], [-23.757, 8.107, 19.198], [-25.489, 6.086, 18.865], [-24.018, 8.527, 16.65], [-21.127, 2.593, 16.512], [-19.602, 1.588, 20.312], [-23.189, 0.037, 21.436], [-21.503, 2.412, 18.932], [-21.648, 5.837, 16.436], [-20.125, 8.108, 19.44], [-21.876, 6.286, 18.911], [-20.438, 8.948, 16.795], [-17.967, 2.749, 16.446], [-15.524, 4.488, 19.59], [-17.648, 2.345, 18.883], [-15.13, 4.858, 16.663], [-18.372, 6.068, 16.429], [-15.455, 7.873, 19.502], [-18.11, 6.609, 18.868], [-15.605, 7.909, 16.656], [-14.628, 2.426, 16.836], [-11.48, 4.105, 19.012], [-13.788, 2.536, 19.207], [-11.659, 3.524, 15.827], [-16.624, 4.632, 14.726], [-13.653, 4.896, 14.713], [-10.606, 5.348, 14.662], [-7.544, 5.511, 14.703], [-16.183, 1.446, 14.75], [-12.95, 1.763, 14.738], [-9.859, 2.369, 14.676], [-6.802, 2.501, 14.555], [-3.624, 2.872, 14.715], [-12.333, -1.158, 14.758], [-9.229, -0.892, 14.713], [-6.306, -0.651, 14.694], [-3.139, -0.274, 14.678], [0.008, -0.012, 14.697], [-7.487, -2.358, 13.179], [-12.326, 6.677, 13.194], [-9.217, 7.025, 13.194], [-17.982, 2.927, 13.243], [-14.862, 3.205, 13.221], [-11.772, 3.56, 13.201], [-8.674, 3.943, 13.104], [-5.543, 4.194, 13.171], [-14.258, 0.133, 13.184], [-11.121, 0.464, 13.208], [-8.035, 0.794, 13.149], [-4.922, 1.089, 13.194], [-1.811, 1.41, 13.22], [-10.575, -2.647, 13.225], [-6.222, -0.622, 11.574], [-3.111, -0.311, 11.574], [-19.797, 4.351, 11.574], [-16.686, 4.661, 11.574], [-13.575, 4.972, 11.574], [-10.464, 5.283, 11.574], [-7.353, 5.594, 11.574], [-16.12, 1.554, 11.574], [-13.009, 1.865, 11.574], [-9.898, 2.175, 11.574], [-6.787, 2.486, 11.574], [-3.676, 2.797, 11.574], [-12.444, -1.243, 11.574], [-9.333, -0.932, 11.574], [-4.949, 1.088, 10.061], [-1.838, 1.398, 10.061], [-10.605, -2.642, 10.061], [-7.494, -2.331, 10.061], [-12.302, 6.681, 10.061], [-9.191, 6.992, 10.061], [-17.958, 2.952, 10.061], [-14.848, 3.263, 10.061], [-11.737, 3.574, 10.061], [-8.626, 3.884, 10.061], [-5.515, 4.195, 10.061], [-14.282, 0.155, 10.061], [-11.171, 0.466, 10.061], [-8.06, 0.777, 10.061], [-3.676, 2.797, 8.404], [-12.444, -1.243, 8.404], [-9.333, -0.932, 8.404], [-6.222, -0.622, 8.404], [-3.111, -0.311, 8.404], [0.0, 0.0, 8.404], [-16.686, 4.661, 8.404], [-13.575, 4.972, 8.404], [-10.464, 5.283, 8.404], [-7.353, 5.594, 8.404], [-16.12, 1.554, 8.404], [-13.009, 1.865, 8.404], [-9.898, 2.175, 8.404], [-6.787, 2.486, 8.404], [-14.282, 0.155, 7.023], [-11.171, 0.466, 7.023], [-8.06, 0.777, 7.023], [-4.949, 1.088, 7.023], [-1.838, 1.398, 7.023], [-10.605, -2.642, 7.023], [-7.494, -2.331, 7.023], [-12.302, 6.681, 7.023], [-9.191, 6.992, 7.023], [-17.958, 2.952, 7.023], [-14.848, 3.263, 7.023], [-11.737, 3.574, 7.023], [-8.626, 3.884, 7.023], [-5.515, 4.195, 7.023]]}}, {"contact_thickness": "7 planes", "contact_strains": [0.0394, -0.0417], "area_A2": 137.8, "weight": 0.5, "values": {"electron_barrier_eV": 0.94, "hole_barrier_eV": 1.198, "work_function_of_slab_underside_eV": 3.945, "vacuum_level_change_on_adding_sheet_eV": 0.726, "rigid_work_of_separation_J_per_m2": 4.551, "spacing_between_outer_planes_A": 1.825}, "largest_force_eV_per_A": 0.032, "structure_from_learned_potential": {"cell_A": [[-7.919, 8.701, 0.0], [-11.878, -4.351, 0.0], [0.0, 0.0, 29.854]], "symbols": ["Sn", "Sn", "S", "S", "Sn", "Sn", "S", "S", "Sn", "Sn", "S", "S", "Sn", "Sn", "S", "S", "Sn", "Sn", "S", "S", "Sn", "Sn", "S", "S", "Sn", "Sn", "S", "S", "Sn", "Sn", "S", "S", "Mo", "Mo", "Mo", "Mo", "Mo", "Mo", "Mo", "Mo", "Mo", "Mo", "Mo", "Mo", "Mo", "Mo", "Mo", "Mo", "Mo", "Mo", "Mo", "Mo", "Mo", "Mo", "Mo", "Mo", "Mo", "Mo", "Mo", "Mo", "Mo", "Mo", "Mo", "Mo", "Mo", "Mo", "Mo", "Mo", "Mo", "Mo", "Mo", "Mo", "Mo", "Mo", "Mo", "Mo", "Mo", "Mo", "Mo", "Mo", "Mo", "Mo", "Mo", "Mo", "Mo", "Mo", "Mo", "Mo", "Mo", "Mo", "Mo", "Mo", "Mo", "Mo", "Mo", "Mo", "Mo", "Mo", "Mo", "Mo", "Mo", "Mo", "Mo", "Mo", "Mo", "Mo", "Mo", "Mo", "Mo", "Mo", "Mo", "Mo", "Mo", "Mo", "Mo", "Mo", "Mo", "Mo", "Mo", "Mo", "Mo", "Mo", "Mo", "Mo", "Mo", "Mo", "Mo", "Mo", "Mo", "Mo"], "positions_A": [[-29.925, 5.143, 18.405], [-27.841, 8.066, 20.404], [-29.778, 6.26, 20.676], [-27.998, 7.939, 17.817], [-24.313, 2.422, 18.125], [-24.219, 2.584, 22.854], [-26.647, 1.628, 22.629], [-24.636, 3.429, 20.451], [-24.897, 5.574, 18.071], [-24.042, 8.423, 20.857], [-25.898, 6.61, 20.675], [-24.046, 8.571, 18.208], [-21.17, 2.685, 18.229], [-20.232, 1.756, 22.089], [-22.924, 0.439, 22.653], [-21.365, 3.322, 20.6], [-21.689, 5.872, 18.117], [-20.216, 8.155, 21.071], [-22.082, 6.528, 20.51], [-20.525, 8.946, 18.362], [-18.014, 2.762, 18.073], [-15.946, 4.352, 21.049], [-17.964, 1.865, 20.427], [-15.147, 4.891, 18.339], [-18.435, 6.105, 18.107], [-15.341, 8.059, 21.023], [-18.288, 6.543, 20.544], [-15.597, 7.946, 18.249], [-14.65, 2.392, 18.414], [-11.751, 3.916, 20.383], [-13.97, 2.516, 20.873], [-11.697, 3.558, 17.309], [-16.628, 4.641, 16.423], [-13.63, 4.918, 16.401], [-10.561, 5.414, 16.314], [-7.61, 5.519, 16.324], [-16.22, 1.445, 16.361], [-12.946, 1.754, 16.351], [-9.843, 2.394, 16.271], [-6.797, 2.547, 16.238], [-3.66, 2.891, 16.332], [-12.37, -1.17, 16.377], [-9.21, -0.89, 16.381], [-6.281, -0.612, 16.343], [-3.139, -0.246, 16.319], [0.001, 0.016, 16.37], [-7.488, -2.345, 14.822], [-12.32, 6.678, 14.813], [-9.202, 7.037, 14.785], [-17.97, 2.949, 14.839], [-14.862, 3.221, 14.835], [-11.766, 3.567, 14.737], [-8.661, 3.937, 14.674], [-5.554, 4.19, 14.767], [-14.28, 0.144, 14.779], [-11.119, 0.461, 14.8], [-8.018, 0.821, 14.788], [-4.92, 1.091, 14.805], [-1.807, 1.417, 14.82], [-10.579, -2.644, 14.832], [-6.222, -0.622, 13.195], [-3.111, -0.311, 13.195], [-19.797, 4.351, 13.195], [-16.686, 4.661, 13.195], [-13.575, 4.972, 13.195], [-10.464, 5.283, 13.195], [-7.353, 5.594, 13.195], [-16.12, 1.554, 13.195], [-13.009, 1.865, 13.195], [-9.898, 2.175, 13.195], [-6.787, 2.486, 13.195], [-3.676, 2.797, 13.195], [-12.444, -1.243, 13.195], [-9.333, -0.932, 13.195], [-4.949, 1.088, 11.607], [-1.838, 1.398, 11.607], [-10.605, -2.642, 11.607], [-7.494, -2.331, 11.607], [-12.302, 6.681, 11.607], [-9.191, 6.992, 11.607], [-17.958, 2.952, 11.607], [-14.848, 3.263, 11.607], [-11.737, 3.574, 11.607], [-8.626, 3.884, 11.607], [-5.515, 4.195, 11.607], [-14.282, 0.155, 11.607], [-11.171, 0.466, 11.607], [-8.06, 0.777, 11.607], [-3.676, 2.797, 10.045], [-12.444, -1.243, 10.045], [-9.333, -0.932, 10.045], [-6.222, -0.622, 10.045], [-3.111, -0.311, 10.045], [0.0, 0.0, 10.045], [-16.686, 4.661, 10.045], [-13.575, 4.972, 10.045], [-10.464, 5.283, 10.045], [-7.353, 5.594, 10.045], [-16.12, 1.554, 10.045], [-13.009, 1.865, 10.045], [-9.898, 2.175, 10.045], [-6.787, 2.486, 10.045], [-14.282, 0.155, 8.377], [-11.171, 0.466, 8.377], [-8.06, 0.777, 8.377], [-4.949, 1.088, 8.377], [-1.838, 1.398, 8.377], [-10.605, -2.642, 8.377], [-7.494, -2.331, 8.377], [-12.302, 6.681, 8.377], [-9.191, 6.992, 8.377], [-17.958, 2.952, 8.377], [-14.848, 3.263, 8.377], [-11.737, 3.574, 8.377], [-8.626, 3.884, 8.377], [-5.515, 4.195, 8.377], [-13.009, 1.865, 7.0], [-9.898, 2.175, 7.0], [-6.787, 2.486, 7.0], [-3.676, 2.797, 7.0], [-12.444, -1.243, 7.0], [-9.333, -0.932, 7.0], [-6.222, -0.622, 7.0], [-3.111, -0.311, 7.0], [-7.919, 8.701, 7.0], [-16.686, 4.661, 7.0], [-13.575, 4.972, 7.0], [-10.464, 5.283, 7.0], [-7.353, 5.594, 7.0], [-16.12, 1.554, 7.0]]}, "structure_after_dft": {"cell_A": [[-7.919, 8.701, 0.0], [-11.878, -4.351, 0.0], [0.0, 0.0, 29.854]], "symbols": ["Sn", "Sn", "S", "S", "Sn", "Sn", "S", "S", "Sn", "Sn", "S", "S", "Sn", "Sn", "S", "S", "Sn", "Sn", "S", "S", "Sn", "Sn", "S", "S", "Sn", "Sn", "S", "S", "Sn", "Sn", "S", "S", "Mo", "Mo", "Mo", "Mo", "Mo", "Mo", "Mo", "Mo", "Mo", "Mo", "Mo", "Mo", "Mo", "Mo", "Mo", "Mo", "Mo", "Mo", "Mo", "Mo", "Mo", "Mo", "Mo", "Mo", "Mo", "Mo", "Mo", "Mo", "Mo", "Mo", "Mo", "Mo", "Mo", "Mo", "Mo", "Mo", "Mo", "Mo", "Mo", "Mo", "Mo", "Mo", "Mo", "Mo", "Mo", "Mo", "Mo", "Mo", "Mo", "Mo", "Mo", "Mo", "Mo", "Mo", "Mo", "Mo", "Mo", "Mo", "Mo", "Mo", "Mo", "Mo", "Mo", "Mo", "Mo", "Mo", "Mo", "Mo", "Mo", "Mo", "Mo", "Mo", "Mo", "Mo", "Mo", "Mo", "Mo", "Mo", "Mo", "Mo", "Mo", "Mo", "Mo", "Mo", "Mo", "Mo", "Mo", "Mo", "Mo", "Mo", "Mo", "Mo", "Mo", "Mo", "Mo", "Mo", "Mo", "Mo"], "positions_A": [[-29.826, 5.112, 18.419], [-27.519, 7.635, 20.361], [-29.458, 6.069, 20.728], [-27.9, 7.837, 17.823], [-24.362, 2.415, 18.034], [-24.218, 2.311, 22.997], [-26.75, 1.691, 23.155], [-25.111, 2.152, 20.418], [-24.962, 5.588, 17.944], [-23.771, 8.096, 20.808], [-25.496, 6.077, 20.446], [-23.953, 8.546, 18.265], [-21.132, 2.587, 18.122], [-19.591, 1.614, 21.906], [-23.237, 0.02, 23.031], [-21.491, 2.455, 20.547], [-21.642, 5.835, 18.037], [-20.119, 8.103, 21.031], [-21.88, 6.288, 20.506], [-20.432, 8.949, 18.386], [-17.967, 2.731, 18.03], [-15.529, 4.486, 21.158], [-17.634, 2.353, 20.47], [-15.14, 4.87, 18.253], [-18.37, 6.062, 18.016], [-15.461, 7.869, 21.134], [-18.116, 6.588, 20.46], [-15.617, 7.908, 18.253], [-14.61, 2.444, 18.406], [-11.482, 4.083, 20.604], [-13.778, 2.534, 20.782], [-11.647, 3.516, 17.421], [-16.62, 4.626, 16.328], [-13.654, 4.916, 16.319], [-10.611, 5.373, 16.258], [-7.562, 5.49, 16.319], [-16.183, 1.425, 16.354], [-12.934, 1.749, 16.325], [-9.835, 2.374, 16.272], [-6.792, 2.486, 16.142], [-3.624, 2.881, 16.332], [-12.336, -1.159, 16.363], [-9.218, -0.904, 16.318], [-6.323, -0.639, 16.302], [-3.13, -0.276, 16.286], [-0.0, -0.024, 16.293], [-7.491, -2.357, 14.743], [-12.324, 6.684, 14.751], [-9.216, 7.025, 14.748], [-17.984, 2.926, 14.798], [-14.858, 3.21, 14.776], [-11.768, 3.562, 14.773], [-8.673, 3.945, 14.656], [-5.539, 4.195, 14.728], [-14.262, 0.134, 14.744], [-11.123, 0.464, 14.766], [-8.038, 0.794, 14.71], [-4.917, 1.088, 14.751], [-1.811, 1.406, 14.774], [-10.583, -2.654, 14.778], [-6.222, -0.622, 13.177], [-3.111, -0.311, 13.177], [-19.797, 4.351, 13.177], [-16.686, 4.661, 13.177], [-13.575, 4.972, 13.177], [-10.464, 5.283, 13.177], [-7.353, 5.594, 13.177], [-16.12, 1.554, 13.177], [-13.009, 1.865, 13.177], [-9.898, 2.175, 13.177], [-6.787, 2.486, 13.177], [-3.676, 2.797, 13.177], [-12.444, -1.243, 13.177], [-9.333, -0.932, 13.177], [-4.949, 1.088, 11.615], [-1.838, 1.398, 11.615], [-10.605, -2.642, 11.615], [-7.494, -2.331, 11.615], [-12.302, 6.681, 11.615], [-9.191, 6.992, 11.615], [-17.958, 2.952, 11.615], [-14.848, 3.263, 11.615], [-11.737, 3.574, 11.615], [-8.626, 3.884, 11.615], [-5.515, 4.195, 11.615], [-14.282, 0.155, 11.615], [-11.171, 0.466, 11.615], [-8.06, 0.777, 11.615], [-3.676, 2.797, 10.031], [-12.444, -1.243, 10.031], [-9.333, -0.932, 10.031], [-6.222, -0.622, 10.031], [-3.111, -0.311, 10.031], [0.0, 0.0, 10.031], [-16.686, 4.661, 10.031], [-13.575, 4.972, 10.031], [-10.464, 5.283, 10.031], [-7.353, 5.594, 10.031], [-16.12, 1.554, 10.031], [-13.009, 1.865, 10.031], [-9.898, 2.175, 10.031], [-6.787, 2.486, 10.031], [-14.282, 0.155, 8.419], [-11.171, 0.466, 8.419], [-8.06, 0.777, 8.419], [-4.949, 1.088, 8.419], [-1.838, 1.398, 8.419], [-10.605, -2.642, 8.419], [-7.494, -2.331, 8.419], [-12.302, 6.681, 8.419], [-9.191, 6.992, 8.419], [-17.958, 2.952, 8.419], [-14.848, 3.263, 8.419], [-11.737, 3.574, 8.419], [-8.626, 3.884, 8.419], [-5.515, 4.195, 8.419], [-13.009, 1.865, 7.025], [-9.898, 2.175, 7.025], [-6.787, 2.486, 7.025], [-3.676, 2.797, 7.025], [-12.444, -1.243, 7.025], [-9.333, -0.932, 7.025], [-6.222, -0.622, 7.025], [-3.111, -0.311, 7.025], [-7.919, 8.701, 7.025], [-16.686, 4.661, 7.025], [-13.575, 4.972, 7.025], [-10.464, 5.283, 7.025], [-7.353, 5.594, 7.025], [-16.12, 1.554, 7.025]]}}], "notes_on_the_results": {"notes": ["a bond in the sheet has changed by over 10%, so the barriers only say where the free sheet's edges would lie"]}, "run_times": ["starting structure from the learned potential PET-MAD, 2 runs (116 to 130 atoms): 150 to 158 s each on 16 vCPUs (AMD EPYC).", "r²SCAN+rVV10 relaxation in our DFT code, 3 runs (116 to 130 atoms): 487 to 3,114 s each on 60 vCPUs (AMD EPYC, Intel Xeon).", "r²SCAN+rVV10 single point in our DFT code, 2 runs (116 to 130 atoms): 227 to 441 s each on 60 vCPUs (AMD EPYC, Intel Xeon).", "r²SCAN+rVV10 single points on the whole and its two parts in our DFT code, 2 runs (116 to 130 atoms): 313 to 462 s each on 60 vCPUs (AMD EPYC)."]}